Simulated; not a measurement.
{"formula": "NiSe2", "space_group": "Pnnm", "property": "surface energy and band edges", "of": {"face": "(1 0 0)", "termination": "half a plane of Ni, with Se at 0.96 Å beneath it as cut"}, "method": {"name": "r²SCAN on a slab", "program": "dft", "known_error": "Magnets with a gap are untested, and on ten faces of other crystals ionisation energies were on average 0.8 eV too low in r²SCAN and 0.4 eV off in HSE06, and up to 1.7 and 1.1 too low."}, "notes": ["The slab was started in the crystal's magnetic order, and no other was tried at the face.", "The band edges given are the crystal's own.", "Broken Se–Se bonds may be left dangling, and a face that rebonds can have a far lower energy and other band edges.", "The surface stress is rough: in our test on one face of a metal, it went from 0.8 to 1.9 N/m with the mesh and the thickness.", "The moments are sizes, for each element's outermost atoms, however deep those lie. Each is within a sphere whose radius is about 0.4 of its atom's shortest bond, so a change in that bond at the face changes the value by that alone.", "The cut leaves half of one plane on each side, and a face that ends in a whole plane can have very different values.", "The cut breaks 13.3 Ni–Se (2.51 to 2.53 Å) and 4.4 Se–Se (2.39 to 2.41 Å) bonds per nm², for the two new faces together.", "The slab's atoms weren't shaken in DFT, so any distortion that orders the orbitals at the face may have been missed. In our tests with a U on six faces whose ions have a choice of orbitals, shaking lowered two surface energies, by 12 and 23%.", "The slab is bare and stoichiometric. A learned potential (PET-OMat) chose its cut and starting positions, from which r²SCAN relaxed it, with its middle held. A reconstruction may have been missed.", "The remaining notes are on the crystal's structure and ground state.", "r²SCAN's large moments can open a gap in a chalcogenide or pnictide of Fe, Co or Ni that is really a metal, as FeSe is, though a real gap may also be over twice as wide.", "r²SCAN can choose the wrong magnetic order, or give one to a crystal that really has none."], "caution": "Some of these results are doubtful; see the notes after them.", "structure": {"cell": {"a": 4.946, "b": 6.053, "c": 3.74}, "sites": [["Ni", "2a", 0, 0, 0], ["Se", "4g", 0.1948, 0.3817, 0]], "relaxed_in": "r²SCAN", "starting_structure": "a calculated one from the Materials Project", "slab": {"atoms": 120, "thickness_A": 24.7, "surface_cell": {"a": 7.14, "b": 12.71, "gamma": 86.4}}}, "values": {"surface_energy_J_per_m2": 0.54, "ionisation_energy_eV": 5.09, "electron_affinity_eV": 4.74, "work_function_eV": 5.04, "gap_at_face_eV": 0.0, "tensile_surface_stress_averaged_over_directions_N_per_m": 0.3, "outer_atoms_move_out_from_slab_middle_A": {"Ni": -1.8}, "moment_within_spheres_of_topmost_atoms_μB": {"Ni": 0.15}, "their_moment_within_spheres_in_the_crystal_μB": {"Ni": 1.18}}, "ground_state": {"method": "r²SCAN", "program": "dft", "energy_above_hull_meV_per_atom": 0, "magnetic_order": "antiferromagnetic"}, "notes_on_the_results": {"notes": ["Relaxing forms new Ni–Se bonds of 2.30 Å in place of severed ones.", "It moves Ni atoms by up to 1.8 Å, so the values are of a face that has rearranged, and may no longer end as it was cut.", "The slab has no gap. That may be because its faces have states of their own, but also because its d or f electrons have filled other orbitals than in the crystal, so all its values are doubtful.", "A calculation of the band edges in HSE06 failed.", "The remaining notes are on the crystal's structure and ground state.", "A non-collinear magnetic order, of which none was calculated, is likely to be lower.", "In its magnetic order, a distortion strains the crystal by up to 0.4% and shifts atoms by up to 0.03 Å, which is averaged out in the structure that is given."]}, "run_times": {"this_property": ["The learned potential PET-OMat, first guess at the structure, which DFT may not use (24 atoms): 8 s on 4 vCPUs (Intel Xeon).", "The learned potential PET-OMat, screening and relaxations of candidate slabs, 5 runs: from 47 s (at most 96 atoms, 1 face) to 4.3 min (at most 120 atoms, 5 faces) on 16 vCPUs, summing to 11 min.", "r²SCAN relaxation in a fixed cell, 9 runs (spin-polarised, cell with vacuum): from 98 s (72 atoms, 6 k-points, 5 steps) to 9.5 min (120 atoms, 15 k-points, 5 steps) on 16 vCPUs (AMD EPYC), summing to 41 min.", "r²SCAN single point, 10 runs (spin-polarised): from 39 s (24 atoms, 72 k-points) to 5.2 min (72 atoms, 40 k-points, cell with vacuum) on 16 vCPUs (AMD EPYC), summing to 22 min.", "r²SCAN single point, 2 runs (120 atoms, spin-polarised, cell with vacuum): 9.4 min (28 k-points) and 24 min (40 k-points) on 32 vCPUs (Intel Xeon).", "r²SCAN single point with band energies, 2 runs (spin-polarised): 24 s (24 atoms, 40 k-points, bands at 1 k-point) and 8.2 min (72 atoms, 12 k-points, bands at 18 k-points, cell with vacuum) on 16 vCPUs (AMD EPYC).", "r²SCAN single point with band energies (24 atoms, 18 k-points, bands at 1 k-point, spin-polarised): 28 s on 4 vCPUs (AMD EPYC).", "r²SCAN single point with band energies (120 atoms, 28 k-points, bands at 17 k-points, spin-polarised, cell with vacuum): 21 min on 32 vCPUs (Intel Xeon).", "HSE06 single point with band energies (24 atoms, 18 k-points, bands at 7 k-points, spin-polarised): 94 s on 32 vCPUs (AMD EPYC).", "HSE06 single point, with its SCF unconverged, 5 runs (spin-polarised, cell with vacuum): from 15 min (48 atoms, 8 k-points) to 2.1 h (72 atoms, 6 k-points) on 32 vCPUs, summing to 4.6 h.", "HSE06 single point, out of memory (72 atoms, 6 k-points, spin-polarised, cell with vacuum): 59 s on 16 vCPUs (AMD EPYC).", "Together these used 199 vCPU-hours.", "These runs were for 3 cuts of its faces together."]}}